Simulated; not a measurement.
{"formula": "MnRhPdGe", "space_group": "I-4m2", "property": "plasma frequency and Fermi velocity", "method": {"name": "r²SCAN", "program": "The DFT code and BoltzTraP2 26.3.1", "known_error": "In our tests on 28 metals, its plasma frequencies missed the measured ones by 13% in the median and were mostly too high, most of all in the magnets Fe and FeSn, at 1.7 and 2.6 times the measured."}, "notes": ["BoltzTraP2 interpolated the bands from 288 irreducible k-points. The sums over the Fermi surface are at 300 K, without spin–orbit coupling. The plasma frequency is Drude's, unscreened. All electrons are taken to have one mean free path λ, which isn't calculated. Correlations that make electrons heavier are left out.", "These are the figures of the magnetic order that is given, and can change much with that order.", "The remaining notes are on the crystal's structure and ground state.", "r²SCAN can give a metal moments that are too large, or that the real one lacks, and can choose the wrong order."], "caution": "The crystal's structure or ground state is in some doubt; see the notes after the results.", "values": {"plasma_frequency_eV": 3.74, "rms_fermi_velocity_1e5_m_per_s": 4.53, "resistivity_times_mean_free_path_1e-16_ohm_m2": 16.7, "lowest_plasma_frequency_eV": 2.17, "highest_plasma_frequency_eV": 4.32, "resistivity_times_mean_free_path_along_best_axis_1e-16_ohm_m2": 12.7, "resistivity_times_mean_free_path_along_worst_axis_1e-16_ohm_m2": 44.0}, "structure": {"cell": {"a": 4.46, "c": 5.732}, "sites": [["Mn", "2a", 0, 0, 0], ["Rh", "2c", 0, 0.5, 0.25], ["Pd", "2d", 0, 0.5, 0.75], ["Ge", "2b", 0, 0, 0.5]], "relaxed_in": "r²SCAN", "starting_structure": "a calculated one from the Alexandria database"}, "ground_state": {"method": "r²SCAN", "program": "dft", "energy_above_hull_meV_per_atom": 95, "magnetic_order": "antiferromagnetic"}, "notes_on_the_results": {"notes": ["The plasma frequency is 4.32 eV in the ab plane and 2.17 along c, with a root mean square of 3.74. On their own k-mesh, these sums have 0.37 states per eV and atom at the Fermi level.", "The resistivity times λ is 12.7 × 10⁻¹⁶ Ω m² in the ab plane and 44.0 along c, with a harmonic mean of 16.7.", "The remaining notes are on the crystal's structure and ground state.", "The crystal's relaxation began in space group F-43m with 4 atoms in the primitive cell, and didn't keep that symmetry.", "Against the structure on which the magnetic orders were first compared, the lowest one's relaxation strains the crystal by up to 6.4%."]}, "run_times": {"this_property": ["r²SCAN single point with band energies, 5 runs (16 atoms, 1,024 k-points, spin-polarised): from 60 s (bands at 46 k-points) to 5.1 min (bands at 320 k-points) on 16 vCPUs, summing to 12 min.", "BoltzTraP2, band interpolation and Boltzmann transport, 3 runs (16 atoms, 14 bands): from 3 s (46 irreducible k-points) to 8 s (288 irreducible k-points) on 4 vCPUs (AMD EPYC), summing to 15 s.", "Together these used 3.3 vCPU-hours."]}}